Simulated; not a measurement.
{"series": "A molecule parts over two of the surface's atoms (the etchant: HF; the surface: fluorinated bixbyite In₂O₃(111), with 10.1 F per nm²; the site: 1; the cation's halogens: F₄; the atoms to which its halves are drawn: In and O)", "what_changes": "the proton's relay", "about": "These values are gathered from the members' own records, and the series may have further members that aren't given here. A pair of members is compared in the methods that have both. The methods disagree on it if two put it in opposite orders, each by more than any stated margin, and it's otherwise too close to tell if one is within that margin. Signs are counted likewise. A percentage is null where the mean size is within the margin. Agreement between methods doesn't show that they're right.", "quantities": [{"quantity": "the adsorption energy, in eV"}, {"quantity": "the reaction energy, in eV", "methods_and_checks": ["Plane-wave PAW DFT on slabs in VASP 6.6.1, with no zero-point terms. A learned potential proposed the structures, r²SCAN+rVV10 converged them, and any other method is a single point on those. This sort of step hasn't been checked against measurements. Where 17 saddles from the same search were set against experiments, mostly for small molecules on silicon and metals, r²SCAN+rVV10's energy from the gas was off by 0.38 eV on average (70% of their mean size), and too low in 16. These checks, and any counts of repeated searches, are from calculations in our DFT code, another code. The quickest 26 of 28 steps that were searched afresh in both codes had the same sort of outcome, though in one a search found only a part of the path. Their r²SCAN+rVV10 barriers and other energies differed by a mean 0.018 eV (under 2%), and by at most 0.05 eV but for two reaction energies (0.13 and 0.28 eV), whose searches probably found different products. The other 2 weren't compared. RPBE has no dispersion term, so can put a state that dispersion binds, as it does a large adsorbed molecule, far too high. The methods' agreement is therefore also counted without it. A relay comes back unchanged, so it can't change this energy. Any differences here only show which forms of the surface and the product each case's search found."], "members": [{"member": "H₂O", "note": "Its own record lists a doubt. It's to the lowest product found. The path's own is -0.19 eV in r²SCAN+rVV10. The lowest product also has O89–In93 and In102–F118 formed, and In63–O89, O89–In102 and In107–F116 parted, which its energy includes. In the lowest product F130 lies 2.0 Å under In105, where it may not get directly from the gas. ", "r²SCAN+rVV10": -0.97, "HSE06-D3(BJ)": -0.7, "rev-vdW-DF2": -0.72, "RPBE": -0.2}, {"member": "none", "note": "Its own record lists a doubt. It's to the lowest product found, which is at another bond or site than the path. The lowest product also has O89–In93 and In102–F118 formed, and In63–O89, O89–In102 and In107–F116 parted, which its energy includes. In the lowest product F130 lies 2.0 Å under In105, where it may not get directly from the gas. The lowest product found is *InF₄–F + H (on 1 O). ", "r²SCAN+rVV10": -0.96, "HSE06-D3(BJ)": -0.7, "rev-vdW-DF2": -0.72, "RPBE": -0.21}], "agreement": {"margin": 0.03, "all methods but RPBE": {"on_each_member's_sign": {"agree": 2, "disagree": 0}, "on_each_pair's_order": {"agree": 0, "disagree": 0, "too_close_to_tell": 1}}, "all methods": {"on_each_member's_sign": {"agree": 2, "disagree": 0}, "on_each_pair's_order": {"agree": 0, "disagree": 0, "too_close_to_tell": 1}}, "HSE06-D3(BJ) against r²SCAN+rVV10": {"on_each_member's_sign": {"agree": 2, "disagree": 0}, "on_each_pair's_order": {"agree": 0, "disagree": 0, "too_close_to_tell": 1}, "mean_difference": 0.265, "mean_absolute_difference_as_percent_of_the_mean_size": 27.5, "mean_absolute_difference_in_changes_between_members_as_percent_of_their_mean_size": null}, "rev-vdW-DF2 against r²SCAN+rVV10": {"on_each_member's_sign": {"agree": 2, "disagree": 0}, "on_each_pair's_order": {"agree": 0, "disagree": 0, "too_close_to_tell": 1}, "mean_difference": 0.245, "mean_absolute_difference_as_percent_of_the_mean_size": 25.4, "mean_absolute_difference_in_changes_between_members_as_percent_of_their_mean_size": null}, "RPBE against r²SCAN+rVV10": {"on_each_member's_sign": {"agree": 2, "disagree": 0}, "on_each_pair's_order": {"agree": 0, "disagree": 0, "too_close_to_tell": 1}, "mean_difference": 0.76, "mean_absolute_difference_as_percent_of_the_mean_size": 78.8, "mean_absolute_difference_in_changes_between_members_as_percent_of_their_mean_size": null}}}]}